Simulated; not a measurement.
{"material": "amorphous SiO₂/largely crystalline HfO₂ with an oxide layer of Ti", "family": "dipole layers between amorphous silica and largely crystalline hafnia", "design": {"dopant": "Ti", "codopant": null, "share": 50}, "added_cations_1e14_per_cm2": {"Ti": 7.26}, "method": "Learned potentials made this structure. NEP89 quenched the two films, and PET-MAD relaxed them, and then, with every mass set to 25 u, melted the middle of the stack at 5000 K, held it at 3200 K for 4.5 ps, cooled it to 1400 K in 9 ps and then to 100 K, and relaxed it. r²SCAN in our DFT code at 500 eV (PAW, Γ point, dipole correction) then relaxed it for up to 12 steps, towards 0.12 eV/Å. Atoms tagged 0 stayed where the potentials put them, and those tagged 2 moved as one body. The undoped stacks' and crystalline oxides' values were calculated beforehand in our DFT code, with the same PAW files. A threshold shift is the vacuum step of a blank, which is the same stack with a layer of HfO₂, less this stack's.", "check_against_measurements": {"summary": "This method missed its check against measured shifts twice. At first, against the stack with no layer, only three of La, Al, Y, Mg and Sc had the right sign, where four were asked. The blank was brought in after that, and Ti, Ta, Sr and three lanthanides were tried, the last with Y standing in for them in the melt. Differences between layers were then 0.32 V off (root mean square), where 0.25 was allowed and predicting no change gives 0.44. Against the blank, ten of the 11 shifts were too negative, and two of the three measured as positive weren't reproduced. The most negative shift was about twice the largest reported for it, and for the four new elements with negative measured shifts, differences were no better than predicting none. So the check supports a large change's direction, and not its size. Most measured doses are unknown, and two values are inferred from abstracts. The other elements, and the gap, thickness and energy, are unchecked.", "properties": {"threshold shift": {"bar": "missed, with differences between layers 0.32 V off, where 0.25 was allowed and predicting no change gives 0.44, and two of three measured positive shifts not reproduced", "least_change_taken_as_resolved": "0.75 V"}}}, "limits": "There is no silicon channel, gate metal or fixed charge, and the layer was put at the interface by hand. The potentials have no explicit long-range electrostatics. PET-MAD's energies favour large dipoles more than r²SCAN's do, so it probably exaggerates differences between layers. The slab's free faces can set its gap. The melt's height is fixed by an assumed volume for each oxide, which the added thickness mostly repeats.", "zero_of_the_shifts": "The blank only adds HfO₂ to HfO₂, which should shift nothing, yet its vacuum step lies 0.26 ± 0.05 V from that of the stack with no layer, for an unknown cause. So the zero of these shifts is unsure by about that much, and those from the blank were mostly more negative than the measured ones. This layer's mean shift is negative from the blank and positive from the stack with no layer, so the calculation doesn't show which way it moves a threshold.", "cells": 127, "threshold_shift_V": {"mean": -0.029, "standard_error": 0.062}, "added_thickness_angstrom": {"mean": 2.487, "standard_error": 0.023}, "slab_gap_r2SCAN_plus_HSE06_opening_eV": {"mean": 4.282, "standard_error": 0.04}, "energy_per_cation_from_crystalline_oxide_eV": {"mean": 0.15, "standard_error": 0.028}, "single_cells_shifts_V": [0.51, -0.44, 0.05, 0.03, -0.19, 1.13, -0.12, -0.25, -0.59, -0.74, 0.74, 0.02, -2.01, -0.67, 0.93, 0.14, -0.45, -0.13, -0.01, 0.15, -0.85, 0.4, 0.19, -0.07, 0.42, -0.28, -1.1, -0.13, 0.28, -0.37, -0.02, 0.31, -2.28, 0.73, 0.55, -0.29, -0.08, -0.44, 0.03, -0.07, -0.26, 0.73, 0.48, 0.28, -0.07, 0.64, 0.51, 1.39, -0.02, 0.19, -0.29, 0.15, 0.39, 0.55, 0.81, 0.58, -0.58, -0.41, 0.66, -0.0, 0.17, -0.48, -0.15, 0.04, 0.2, 0.38, 0.61, 0.3, -0.29, 0.43, -0.55, 1.52, 2.48, 0.34, -0.63, -1.15, -0.11, 0.1, -0.49, -0.01, -0.26, -0.1, 0.24, -1.58, -0.34, 0.29, 0.18, 0.81, 0.06, -1.01, 0.44, -0.44, -1.97, 0.26, 0.32, 0.67, -0.68, 0.43, -0.38, 0.42, -1.42, -0.53, 0.68, -0.86, -0.59, 0.43, -0.17, -0.01, -0.29, 0.74, -0.69, -0.25, -0.33, 0.44, 0.4, -0.04, -0.18, 0.16, 0.35, -0.87, 0.23, 1.06, 0.51, -0.12, -2.16, 0.27, -1.23], "report": "Means over 127 cells, each ± its standard error. Learned potentials melted, quenched and relaxed them, and r²SCAN relaxed their middles further.\nLeft out: 1 because the gap was under 0.2 eV.\nThreshold shift from the blank: −0.03 ± 0.06 V. Single cells scatter by 0.69 V, with quartiles of −0.35, −0.00 and +0.40 V.\nThat is a dipole of −0.01 ± 0.02 D for each added cation, counted positive where the hafnia's side is positive.\nFrom the stack with no layer, the shift would be +0.23 ± 0.07 V. The check against measurements didn't settle which zero is better.\nFormal ionic charges on the same atoms, with no electronic screening, would give −0.04 ± 0.31 V from the blank.\nIn 4 of the cells, HSE06 at fixed atoms moves the shift by −0.01 ± 0.02 V. That isn't included.\nMeasured with Ti alone, in other stacks: about +0.25 V for 1 nm of its oxide (Maeng et al., Applied Physics Letters 96, 082905, 2010).\nTi: effective coordination number 4.3, with Ti–O bonds of 1.87 Å. Of its oxygens, 33% also bind Si and 58% Hf. Its depths have a standard deviation of 1.9 Å.\nAgainst the stack with no layer, Si–O–Si bridges change by −1.9 ± 0.2 a cell, and oxygens on just one Si by +3.9 ± 0.4. Against the blank, whose HfO₂ itself opens about two bridges, they change by +0.1 ± 0.2 and −0.2 ± 0.4.\nThickness added to the stack with no layer: +2.49 ± 0.02 Å. The melt was held 2.36 Å taller, by an assumed 32.5 Å³ for each added cation with its oxygen, so this thickness mostly repeats an input.\nGap of the whole slab: 4.28 ± 0.04 eV, against 5.10 in the blank. It is r²SCAN's mean of 3.03 eV, plus the 1.25 eV that HSE06 adds in 4 of the cells.\nIn r²SCAN the highest filled state lies 95% on O, with 41% in the two unmelted outer layers. In r²SCAN the lowest empty state lies 76% on Ti, 20% on O, with 1% in the two unmelted outer layers. A state's shares are as our DFT code divides it among the atoms, and another division would give other shares.\nEnergy to take in a cation from TiO₂ (space group 136, relaxed in r²SCAN in VASP): +0.15 ± 0.03 eV. It includes what the fast quench leaves in the glass.\nr²SCAN's root mean square force on the melted atoms was 0.16 eV/Å before it relaxed them. The largest force left in a cell has a median of 0.10 eV/Å, and is at most 2.22.", "run_times": ["melt and quench of 2 cells with the learned potential PET-MAD, 64 runs (168 atoms): 2,288 to 5,323 s each on 4 vCPUs (AMD EPYC, Intel Xeon).", "r²SCAN relaxation in our DFT code, 128 runs (168 atoms): 71 to 881 s each on 16 vCPUs (AMD EPYC, Intel Xeon).", "HSE06 single point in our DFT code, 4 runs (168 atoms): 429 to 846 s each on 16 vCPUs (AMD EPYC, Intel Xeon)."]}